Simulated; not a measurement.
{"formula": "LiMoS2", "space_group": "P-1", "property": "infrared spectrum", "method": {"name": "r²SCAN, from the harmonic vibrations at Γ and the Born charges", "program": "dft", "known_error": "In our tests of r²SCAN on 200 measured infrared and Raman lines of 41 crystals, half of the frequencies were within 1.6% and nine in ten within 7%, soft ones worst, but no intensity was compared with a measurement."}, "notes": ["By symmetry, the optical modes are 24Ag, seen in Raman spectra alone; and 21Au, seen in infrared spectra alone.", "Only a few kinds of bond are examined in naming a mode's motion, so it may also stretch others.", "The lines are at their harmonic, transverse frequencies. Stability away from Γ wasn't calculated. Intensities are areas, averaged over directions and for a mole of the formula as it's written. A relative one has the largest as 100, and is null where symmetry forbids the line. Only the main shares of the kinetic energy are given.", "The remaining notes are on the crystal's structure and ground state.", "The gap in r²SCAN is typically 20 to 30% too narrow, by our tests."], "values": {"infrared_active_lines": 21, "strongest_line_cm-1": 326, "its_intensity_km_per_mol": 351, "total_intensity_km_per_mol": 1110, "highest_polar_longitudinal_frequency_cm-1": 445, "lines": [{"frequency_cm-1": 161, "symmetry": "Ag", "relative_intensity": null, "raman_active": true, "kinetic_energy": "Mo 64%, S 28%"}, {"frequency_cm-1": 168, "symmetry": "Au", "relative_intensity": 0, "raman_active": false, "kinetic_energy": "Mo 56%, S 32%"}, {"frequency_cm-1": 169, "symmetry": "Ag", "relative_intensity": null, "raman_active": true, "kinetic_energy": "Mo 58%, S 39%"}, {"frequency_cm-1": 173, "symmetry": "Ag", "relative_intensity": null, "raman_active": true, "kinetic_energy": "Mo 56%, S 33%"}, {"frequency_cm-1": 180, "symmetry": "Au", "relative_intensity": 0, "raman_active": false, "kinetic_energy": "Mo 60%, S 36%"}, {"frequency_cm-1": 181, "symmetry": "Ag", "relative_intensity": null, "raman_active": true, "kinetic_energy": "Mo 64%, S 34%"}, {"frequency_cm-1": 204, "symmetry": "Au", "relative_intensity": 28, "raman_active": false, "kinetic_energy": "Li 78%", "motion": "stretches Li–S"}, {"frequency_cm-1": 215, "symmetry": "Ag", "relative_intensity": null, "raman_active": true, "kinetic_energy": "Mo 39%, S 37%, Li 24%"}, {"frequency_cm-1": 218, "symmetry": "Au", "relative_intensity": 5, "raman_active": false, "kinetic_energy": "Mo 45%, S 39%, Li 16%"}, {"frequency_cm-1": 220, "symmetry": "Au", "relative_intensity": 27, "raman_active": false, "kinetic_energy": "Li 85%", "motion": "stretches Li–S"}, {"frequency_cm-1": 229, "symmetry": "Ag", "relative_intensity": null, "raman_active": true, "kinetic_energy": "Li 59%, S 23%, Mo 18%", "motion": "stretches Li–S"}, {"frequency_cm-1": 239, "symmetry": "Au", "relative_intensity": 5, "raman_active": false, "kinetic_energy": "Li 68%, Mo 19%", "motion": "stretches Li–S"}, {"frequency_cm-1": 243, "symmetry": "Ag", "relative_intensity": null, "raman_active": true, "kinetic_energy": "Mo 35%, S 33%, Li 32%"}, {"frequency_cm-1": 246, "symmetry": "Au", "relative_intensity": 4, "raman_active": false, "kinetic_energy": "S 75%"}, {"frequency_cm-1": 251, "symmetry": "Ag", "relative_intensity": null, "raman_active": true, "kinetic_energy": "Li 63%, Mo 24%", "motion": "stretches Li–S"}, {"frequency_cm-1": 253, "symmetry": "Ag", "relative_intensity": null, "raman_active": true, "kinetic_energy": "S 50%, Li 29%, Mo 20%"}, {"frequency_cm-1": 254, "symmetry": "Au", "relative_intensity": 3, "raman_active": false, "kinetic_energy": "S 78%"}, {"frequency_cm-1": 257, "symmetry": "Ag", "relative_intensity": null, "raman_active": true, "kinetic_energy": "S 60%, Mo 20%, Li 20%", "motion": "stretches Mo–S and Li–S"}, {"frequency_cm-1": 265, "symmetry": "Ag", "relative_intensity": null, "raman_active": true, "kinetic_energy": "Li 58%, S 34%", "motion": "stretches Li–S"}, {"frequency_cm-1": 272, "symmetry": "Au", "relative_intensity": 7, "raman_active": false, "kinetic_energy": "Li 60%, S 33%", "motion": "stretches Li–S"}, {"frequency_cm-1": 275, "symmetry": "Au", "relative_intensity": 6, "raman_active": false, "kinetic_energy": "S 81%", "motion": "stretches Mo–S"}, {"frequency_cm-1": 276, "symmetry": "Ag", "relative_intensity": null, "raman_active": true, "kinetic_energy": "Li 50%, S 41%", "motion": "stretches Li–S"}, {"frequency_cm-1": 281, "symmetry": "Ag", "relative_intensity": null, "raman_active": true, "kinetic_energy": "S 79%, Li 18%", "motion": "stretches Mo–S and Li–S"}, {"frequency_cm-1": 292, "symmetry": "Au", "relative_intensity": 15, "raman_active": false, "kinetic_energy": "S 73%"}, {"frequency_cm-1": 293, "symmetry": "Ag", "relative_intensity": null, "raman_active": true, "kinetic_energy": "S 70%, Li 17%"}, {"frequency_cm-1": 308, "symmetry": "Ag", "relative_intensity": null, "raman_active": true, "kinetic_energy": "S 64%, Mo 25%", "motion": "stretches Mo–S"}, {"frequency_cm-1": 311, "symmetry": "Au", "relative_intensity": 14, "raman_active": false, "kinetic_energy": "S 63%, Mo 20%, Li 17%", "motion": "stretches Mo–S"}, {"frequency_cm-1": 323, "symmetry": "Au", "relative_intensity": 36, "raman_active": false, "kinetic_energy": "Li 81%, S 16%", "motion": "stretches Li–S"}, {"frequency_cm-1": 325, "symmetry": "Ag", "relative_intensity": null, "raman_active": true, "kinetic_energy": "Li 60%, S 31%", "motion": "stretches Li–S"}, {"frequency_cm-1": 326, "symmetry": "Au", "relative_intensity": 100, "raman_active": false, "kinetic_energy": "Li 64%, S 27%", "motion": "stretches Li–S"}, {"frequency_cm-1": 330, "symmetry": "Ag", "relative_intensity": null, "raman_active": true, "kinetic_energy": "S 53%, Li 44%", "motion": "stretches Li–S"}, {"frequency_cm-1": 332, "symmetry": "Au", "relative_intensity": 15, "raman_active": false, "kinetic_energy": "S 69%, Mo 16%", "motion": "stretches Mo–S and Li–S"}, {"frequency_cm-1": 338, "symmetry": "Ag", "relative_intensity": null, "raman_active": true, "kinetic_energy": "S 58%, Mo 24%, Li 18%", "motion": "stretches Mo–S"}, {"frequency_cm-1": 344, "symmetry": "Ag", "relative_intensity": null, "raman_active": true, "kinetic_energy": "S 71%, Mo 18%", "motion": "stretches Mo–S"}, {"frequency_cm-1": 346, "symmetry": "Au", "relative_intensity": 3, "raman_active": false, "kinetic_energy": "S 71%, Li 16%"}, {"frequency_cm-1": 350, "symmetry": "Au", "relative_intensity": 11, "raman_active": false, "kinetic_energy": "S 76%, Mo 17%", "motion": "stretches Mo–S"}, {"frequency_cm-1": 355, "symmetry": "Ag", "relative_intensity": null, "raman_active": true, "kinetic_energy": "S 52%, Li 34%"}, {"frequency_cm-1": 359, "symmetry": "Ag", "relative_intensity": null, "raman_active": true, "kinetic_energy": "S 78%", "motion": "stretches Mo–S"}, {"frequency_cm-1": 363, "symmetry": "Au", "relative_intensity": 18, "raman_active": false, "kinetic_energy": "S 83%", "motion": "stretches Mo–S"}, {"frequency_cm-1": 366, "symmetry": "Au", "relative_intensity": 10, "raman_active": false, "kinetic_energy": "S 72%, Mo 17%", "motion": "stretches Mo–S"}, {"frequency_cm-1": 387, "symmetry": "Ag", "relative_intensity": null, "raman_active": true, "kinetic_energy": "S 71%, Mo 18%", "motion": "stretches Mo–S"}, {"frequency_cm-1": 403, "symmetry": "Ag", "relative_intensity": null, "raman_active": true, "kinetic_energy": "S 73%, Mo 22%", "motion": "stretches Mo–S"}, {"frequency_cm-1": 408, "symmetry": "Au", "relative_intensity": 0, "raman_active": false, "kinetic_energy": "S 69%, Mo 28%", "motion": "stretches Mo–S"}, {"frequency_cm-1": 423, "symmetry": "Ag", "relative_intensity": null, "raman_active": true, "kinetic_energy": "S 74%, Mo 23%", "motion": "stretches Mo–S"}, {"frequency_cm-1": 425, "symmetry": "Au", "relative_intensity": 8, "raman_active": false, "kinetic_energy": "S 69%, Mo 30%", "motion": "stretches Mo–S"}]}, "structure": {"cell": {"a": 6.261, "b": 6.646, "c": 6.774, "alpha": 61.05, "beta": 89.86, "gamma": 89.76}, "sites": [["Li", "2i", 0.0093, 0.4816, 0.2904], ["Li", "2i", 0.0209, 0.9903, 0.2596], ["Mo", "2i", 0.4965, 0.942, 0.808], ["Mo", "2i", 0.4999, 0.508, 0.7911], ["S", "2i", 0.2272, 0.6558, 0.931], ["S", "2i", 0.2545, 0.1817, 0.8958], ["S", "2i", 0.2804, 0.1535, 0.4294], ["S", "2i", 0.3, 0.678, 0.4091]], "relaxed_in": "r²SCAN", "starting_structure": "a calculated one from the Materials Project"}, "ground_state": {"method": "r²SCAN", "program": "dft", "energy_above_hull_meV_per_atom": 12, "magnetic_order": "none"}, "notes_on_the_results": {"notes": ["The Born charges, as means over directions and each element's atoms, are 1.37 for Li, 0.34 for Mo and −0.86 for S. A line's dipole needn't follow from the mean Born charges, since their principal values run from 1.01 to 2.06 for Li, from −0.81 to 1.26 for Mo and from −1.83 to −0.15 for S."]}, "run_times": {"this_property": ["r²SCAN DFPT Γ-point phonons, permittivity and Born charges with their ground state (16 atoms, 120 k-points, further k-points of its own for the field's response): 1.9 min on 16 vCPUs (AMD EPYC)."]}}